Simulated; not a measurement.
{"subject": "Segregation of Ag to the coincidence interface of Cu(111) with two sheets of graphene", "series": ["Guests at the coincidence interface of Cu(111) with two sheets of graphene, in which the guest changes", "Ag at the interfaces of Cu (fcc), in which the other material or the faces that meet changes"], "method": "Plane-wave PAW r²SCAN+rVV10, at a cutoff of 450 eV, with no spin–orbit coupling, zero-point energy or entropy. The periodic cell has 136 sites and one guest for every 0.66 nm² of the interface, 8.7 Å from its images. Its size is fixed, and its second interface, whose atoms are held, is 15.5 Å away across the Cu. The learned potential PET-MAD proposed forms at the interface from 23 starts. r²SCAN+rVV10 relaxed 7 of those forms, mostly the likeliest to be lowest. The perfect crystal, in a cell of 108 sites, was searched likewise. The starts had the guest both on sites and in holes, and an atom that it replaces goes to the perfect crystal. A guest beside a vacancy wasn't tried, and a large one may lie lower there. Nor was it tried on the sites of the C or inside that, where it may lie lower. Relaxations ran to 0.015 eV/Å, looser than the program's default, on 6 k-points with a Gaussian smearing of 0.25 eV. Each energy is a single point on 36 k-points, at a smearing of 0.15 eV, with a search for lower electronic states, extrapolated to no smearing. In those the program solves a few k-points and interpolates to the rest, which isn't its default, and the search's trials take a coarser mesh. The other cells' meshes are about as dense. The other methods are such single points on r²SCAN+rVV10's lowest structures, scaled to their own volume of Cu: rev-vdW-DF2 (390 eV, lengths × 1.0138) and RPBE+D4 (390 eV, lengths × 0.998). Neighbours are an element's atoms up to 1.25 times as far as its nearest. A segregation energy is a form's energy less that of the guest's lowest form in the perfect crystal, so a negative one means that the interface binds it. Whether the guest would dissolve or precipitate isn't tested.", "known_errors": "In our tests on 6 cases at interfaces, twice the area moved the lowest segregation energy by 0.04 eV on average (8% of the mean size, and at most 0.11 eV), and the change in the work of separation by 0.07 eV on average (8% of the mean size, and at most 0.18 eV). Harder searches on other potentials found a form over 0.05 eV lower, in the bulk or at the interface, in none of 20 random cases, and on the faces in 4 of 20. None of those tests had a compound wire or SiO2. ", "lab_check": "Too few measurements could be compared to pass or fail our segregation energies at interfaces. Against the only one, a loosely measured enthalpy at Al's interface with Al₂O₃, r²SCAN bound the guest too weakly, by 57% of the measured size.", "clean_interface": {"method": "r²SCAN+rVV10", "surface_cells_of_wire_and_partner": [12, 13], "angle_between_their_shortest_lattice_vectors_deg": 16.1, "wire_strain_percent": 0, "partner_principal_strains_percent": [-1.5, -1.5], "wire_thickness_A": 15.5, "partner_thickness_A": 6.6, "wire_atoms_in_a_full_layer": 12, "wire_atoms_added_at_the_interface": 0, "wires_outer_layers": [{"atoms": 12, "spacing_from_the_partners_first_layer_A": 3.26}], "pairs_across_the_interface": {"Cu-C": {"shortest_A": 3.28}}, "work_of_separation_J_m2": 0.49, "work_of_parting_one_layer_within_the_wire_J_m2": 3.25, "found_by": "learned potentials' searches over translations and the number of the wire's atoms, with the lowest forms relaxed in r²SCAN+rVV10. The orientation and termination were chosen, and the interface was kept sharp."}, "in_the_perfect_crystal": [{"form": "in place of Cu", "r²SCAN+rVV10": {"site_without_the_guest": {"neighbours": "12 Cu at a mean 2.52 Å", "Voronoi_volume_A3": 11.3}, "guest_to_neighbours_A": {"Cu": [2.58, 2.58, 2.58, 2.58, 2.58, 2.58, 2.58, 2.58, 2.58, 2.58, 2.58, 2.58]}, "guest_Voronoi_volume_A3": 12.1, "largest_move_of_the_host_A": 0.06, "guest_Bader_charge_e": -0.18, "guest_Hirshfeld_moment_muB": 0.0}, "rev-vdW-DF2": {"guest_Hirshfeld_moment_muB": 0.0}, "RPBE+D4": {"guest_Hirshfeld_moment_muB": 0.0}}], "at_the_interface": [{"form": "in place of Cu, 1.6 Å from the plane (the roomiest site)", "such_places_per_nm2": 4.56, "r²SCAN+rVV10": {"site_without_the_guest": {"neighbours": "9 Cu at a mean 2.51 Å and 8 C at a mean 3.72 Å", "Voronoi_volume_A3": 14.2}, "guest_to_neighbours_A": {"Cu": [2.59, 2.59, 2.59, 2.59, 2.59, 2.59, 2.71, 2.71, 2.71], "C": [3.05, 3.21, 3.36, 3.49, 3.64, 3.77, 3.77]}, "guest_Voronoi_volume_A3": 15.5, "largest_move_of_the_host_A": 0.07, "guest_Bader_charge_e": -0.11, "guest_Hirshfeld_moment_muB": 0.0, "segregation_energy_eV": -0.55}, "rev-vdW-DF2": {"guest_Hirshfeld_moment_muB": 0.0}, "RPBE+D4": {"guest_Hirshfeld_moment_muB": 0.0}}, {"form": "in place of Cu, 1.6 Å from the plane", "such_places_per_nm2": 4.56, "r²SCAN+rVV10": {"site_without_the_guest": {"neighbours": "9 Cu at a mean 2.51 Å and 8 C at a mean 3.69 Å", "Voronoi_volume_A3": 14.2}, "guest_to_neighbours_A": {"Cu": [2.59, 2.59, 2.59, 2.59, 2.59, 2.59, 2.71, 2.71, 2.71], "C": [3.14, 3.14, 3.44, 3.45, 3.69, 3.69, 3.72, 3.73]}, "guest_Voronoi_volume_A3": 15.5, "largest_move_of_the_host_A": 0.07, "guest_Bader_charge_e": -0.11, "guest_Hirshfeld_moment_muB": 0.0, "segregation_energy_eV": -0.55}}, {"form": "in place of Cu, 1.6 Å from the plane", "such_places_per_nm2": 4.56, "r²SCAN+rVV10": {"site_without_the_guest": {"neighbours": "9 Cu at a mean 2.51 Å and 8 C at a mean 3.70 Å", "Voronoi_volume_A3": 14.2}, "guest_to_neighbours_A": {"Cu": [2.59, 2.59, 2.59, 2.59, 2.59, 2.59, 2.71, 2.71, 2.71], "C": [3.23, 3.24, 3.37, 3.39, 3.51, 3.52, 3.9, 3.91]}, "guest_Voronoi_volume_A3": 15.5, "largest_move_of_the_host_A": 0.07, "guest_Bader_charge_e": -0.11, "guest_Hirshfeld_moment_muB": 0.0, "segregation_energy_eV": -0.55}}, {"form": "in place of Cu, 1.6 Å from the plane", "such_places_per_nm2": 4.56, "r²SCAN+rVV10": {"site_without_the_guest": {"neighbours": "9 Cu at a mean 2.51 Å and 8 C at a mean 3.72 Å", "Voronoi_volume_A3": 14.2}, "guest_to_neighbours_A": {"Cu": [2.59, 2.59, 2.59, 2.59, 2.59, 2.59, 2.71, 2.71, 2.71], "C": [3.06, 3.18, 3.4, 3.51, 3.61, 3.71, 3.81]}, "guest_Voronoi_volume_A3": 15.5, "largest_move_of_the_host_A": 0.11, "guest_Bader_charge_e": -0.11, "guest_Hirshfeld_moment_muB": 0.0, "segregation_energy_eV": -0.55}}, {"form": "in place of Cu, 3.7 Å from the plane", "such_places_per_nm2": 4.56, "r²SCAN+rVV10": {"site_without_the_guest": {"neighbours": "12 Cu at a mean 2.51 Å", "Voronoi_volume_A3": 11.2}, "guest_to_neighbours_A": {"Cu": [2.57, 2.57, 2.57, 2.57, 2.57, 2.57, 2.58, 2.58, 2.58, 2.59, 2.59, 2.59]}, "guest_Voronoi_volume_A3": 12.1, "largest_move_of_the_host_A": 0.11, "guest_Bader_charge_e": -0.14, "guest_Hirshfeld_moment_muB": 0.0, "segregation_energy_eV": 0.02}}, {"form": "in place of Cu, 3.7 Å from the plane (the tightest site)", "such_places_per_nm2": 4.56, "r²SCAN+rVV10": {"site_without_the_guest": {"neighbours": "12 Cu at a mean 2.51 Å", "Voronoi_volume_A3": 11.2}, "guest_to_neighbours_A": {"Cu": [2.57, 2.57, 2.57, 2.57, 2.57, 2.57, 2.58, 2.58, 2.58, 2.59, 2.59, 2.59]}, "guest_Voronoi_volume_A3": 12.1, "largest_move_of_the_host_A": 0.11, "guest_Bader_charge_e": -0.14, "guest_Hirshfeld_moment_muB": 0.0, "segregation_energy_eV": 0.02}}], "lowest_form": {"segregation_energy_eV": {"r²SCAN+rVV10": -0.55, "rev-vdW-DF2": -0.46, "RPBE+D4": -0.65}, "agreement": "The methods agree on the sign. In r²SCAN+rVV10, rev-vdW-DF2 and RPBE+D4 the interface binds the guest. They span 0.19 eV, or 29% of the largest."}, "cohesion": {"method": "The cell is parted between its two materials by 13 Å of vacuum, with a dipole correction, and relaxed. The change in the work of separation is the guest's energy on the faces less that in its lowest form at the interface (Rice and Wang's measure), so a positive one strengthens it and a negative one embrittles it. This is ideal brittle parting, with no plasticity, and it matters only as far as the guest gathers there. r²SCAN+rVV10 relaxed 5 of the potential's forms on the faces. The two materials stay joined at the cell's second interface.", "lab_check": "This sort missed its lab check, of the sign of a guest's effect on adhesion. With the guest in the lowest form that counted on either face, r²SCAN (in some cases r²SCAN+rVV10) had the right sign in 12 of 13 cases where it lowers a measured adhesion, and in 6 of 11 where it raises one (3 of 11 before we found values on oxides' faces unsound, and stopped counting them). With the guest kept on the wire's face those were 9 of 13 and 9 of 11. Most of the measurements are loose, and a bare face can be far more reactive than a real one.", "with_the_guest_on_the_face_of_the_wire": {"form": "in place of Cu, 0.3 Å beyond the outermost plane of the face of Cu", "r²SCAN+rVV10": {"site_without_the_guest": {"neighbours": "9 Cu at a mean 2.51 Å"}, "guest_off_that_site_A": 0.32, "guest_to_neighbours_A": {"Cu": [2.59, 2.59, 2.59, 2.59, 2.59, 2.59, 2.74, 2.74, 2.74]}, "largest_move_of_the_host_A": 0.2, "guest_Bader_charge_e": -0.13, "guest_Hirshfeld_moment_muB": 0.0, "change_in_work_function_eV": -0.02, "segregation_energy_eV": -0.57}, "rev-vdW-DF2": {"guest_Hirshfeld_moment_muB": 0.0}, "RPBE+D4": {"guest_Hirshfeld_moment_muB": 0.0}, "change_in_work_of_separation_eV_per_guest": {"r²SCAN+rVV10": -0.02, "rev-vdW-DF2": -0.02, "RPBE+D4": 0.03}, "at_this_coverage": {"r²SCAN+rVV10": {"J_m2": 0.0, "percent_of_the_clean_work": -1.0}}, "agreement": "In r²SCAN+rVV10, rev-vdW-DF2 and RPBE+D4 the value is within 0.05 eV of zero."}, "with_the_guest_on_the_face_of_the_other_material": {"form": "added, 2.8 Å beyond the outermost plane of the face of C", "r²SCAN+rVV10": {"guest_to_neighbours_A": {"C": [2.76, 3.08, 3.1, 3.15]}, "largest_move_of_the_host_A": 0.2, "guest_Bader_charge_e": 0.03, "guest_Hirshfeld_moment_muB": 0.84, "change_in_work_function_eV": 0.54, "segregation_energy_eV": 2.31}, "rev-vdW-DF2": {"guest_Hirshfeld_moment_muB": 0.81}, "RPBE+D4": {"guest_Hirshfeld_moment_muB": 0.81}, "change_in_work_of_separation_eV_per_guest": {"r²SCAN+rVV10": 2.86, "rev-vdW-DF2": 2.6, "RPBE+D4": 2.52}, "at_this_coverage": {"r²SCAN+rVV10": {"J_m2": 0.7, "percent_of_the_clean_work": 142.0}}, "agreement": "The methods agree on the sign. In r²SCAN+rVV10, rev-vdW-DF2 and RPBE+D4 it raises the work of this parting, which isn't the easiest. They span 0.34 eV, or 12% of the largest."}}, "structure": {"about": "The lowest form at the interface, relaxed in r²SCAN+rVV10, in Å, from the guest outwards. The interface is normal to z.", "cell": [[7.552, 4.36, 0.0], [-7.552, 4.36, 0.0], [0.0, 0.0, 22.1]], "atoms": "Ag 0.00 0.00 0.00; Cu 1.29 2.23 -0.27; Cu -1.29 2.23 -0.27; Cu -1.29 -2.23 -0.28; Cu 1.29 -2.23 -0.27; Cu -2.58 0.00 -0.27; Cu 2.58 0.00 -0.27; Cu -1.26 0.73 -2.29; Cu 1.26 0.73 -2.29; Cu 0.00 -1.46 -2.29; C -0.38 0.11 3.03; C 0.98 0.45 3.03; C -0.76 -1.23 3.03; C -1.35 1.12 3.02; C 1.95 -0.56 3.03; Cu 0.00 2.90 -2.31; Cu -2.51 -1.45 -2.31; Cu 2.52 -1.45 -2.31; C 1.37 1.79 3.02; C 0.21 -2.24 3.03; C 1.56 -1.90 3.02; C -0.96 2.46 3.02; C -2.12 -1.57 3.03; C -2.70 0.78 3.02; C 0.40 2.79 3.02; C -3.09 -0.56 3.02; Cu -3.77 2.18 -0.27; Cu 0.00 -4.36 -0.28; Cu 3.77 2.18 -0.28; C 3.30 -0.22 3.02; Cu -3.78 0.73 -2.32; Cu 3.78 0.73 -2.32; Cu 0.00 1.45 -4.34; Cu 1.25 -0.73 -4.34; Cu -1.26 -0.73 -4.34; C 2.72 2.12 3.02; C -0.18 -3.58 3.02; C -2.51 -2.91 3.03; C 3.69 1.12 3.02; Cu -5.04 0.00 -0.27; Cu 5.04 0.00 -0.28; C -3.67 1.79 3.01; Cu 2.51 1.45 -4.35; Cu -2.52 1.45 -4.35; Cu 0.00 -2.91 -4.35; C 4.27 -1.23 3.02; C -4.44 -0.90 3.02; Cu -5.03 -1.45 -2.32; Cu 5.03 -1.45 -2.32; Cu 1.25 3.63 -4.36; Cu -1.26 3.63 -4.36; Cu 3.77 -0.73 -4.36; Cu -3.78 -0.73 -4.36; C -5.02 1.45 3.01; C -5.41 0.11 3.01; C 0.96 0.44 6.30; C 0.57 -0.90 6.30; Cu 0.00 0.00 -6.40; C 5.63 -0.90 3.02; C -0.01 1.45 6.29; C -0.78 -1.24 6.30; C -1.36 1.11 6.30; C -1.75 -0.23 6.30; Cu -6.29 0.72 -2.32; C 6.01 0.45 3.02; Cu 6.30 0.72 -2.32; C 2.32 0.78 6.30; C 1.54 -1.91 6.31; Cu 5.03 1.45 -4.36; Cu -5.04 1.45 -4.36; Cu 1.25 2.18 -6.40; Cu -1.26 2.18 -6.40; Cu 2.51 0.00 -6.40; Cu 1.26 -2.18 -6.40; Cu -2.52 0.00 -6.40; Cu -1.26 -2.18 -6.40; C 0.38 2.79 6.30; C -1.17 -2.58 6.31; C -2.33 2.12 6.30; C -3.10 -0.56 6.31; C 3.28 -0.23 6.31; C 2.90 -1.57 6.31; C 2.70 2.12 6.30; C 1.16 -3.25 6.31; C 1.74 3.12 6.30; C -0.20 -3.58 6.31; C -0.59 3.80 6.30; C -6.77 -0.23 3.02; C -3.49 -1.91 6.31; C -3.69 1.78 6.31; C -4.07 0.44 6.31; Cu 3.77 2.18 -6.40; Cu -3.78 2.18 -6.40; C 4.64 0.11 6.31; Cu 5.03 0.00 -6.41; Cu -5.04 0.00 -6.41; C 5.03 1.45 6.31; C -5.43 0.11 6.31; C 5.61 -0.90 6.30; Cu 1.26 0.72 -8.45; Cu -1.26 0.72 -8.45; Cu 0.00 -1.45 -8.45; Cu 0.00 2.91 -8.45; Cu 2.52 -1.46 -8.46; Cu -2.52 -1.46 -8.46; Cu 2.51 2.90 -8.46; Cu -2.52 2.90 -8.46; Cu 3.77 0.72 -8.46; Cu 1.26 -3.63 -8.46; Cu -3.78 0.72 -8.46; Cu 0.00 -0.01 9.57; Cu 1.25 -2.18 9.57; Cu 2.51 0.00 9.57; Cu -1.26 -2.19 9.57; Cu 1.25 2.18 9.57; Cu -2.52 -0.01 9.57; Cu -1.27 2.17 9.57; Cu 7.55 0.00 -6.40; Cu 3.77 2.18 9.57; Cu -3.78 2.17 9.57; Cu 6.29 0.73 -8.46; Cu -0.01 1.45 -10.50; Cu 1.25 -0.73 -10.50; Cu -1.27 -0.73 -10.50; Cu 5.03 -0.01 9.57; Cu -5.04 -0.01 9.57; Cu 2.51 1.45 -10.50; Cu -2.52 1.45 -10.50; Cu -0.01 -2.91 -10.50; Cu 1.25 3.63 -10.50; Cu -1.27 3.63 -10.50; Cu 3.77 -0.73 -10.50; Cu -3.78 -0.73 -10.50; Cu 5.03 1.45 -10.50; Cu -5.04 1.45 -10.50; Cu 7.54 0.00 9.57"}, "run_times": ["r²SCAN+rVV10 stresses of the perfect crystal, for its lattice, in the DFT code (1 atoms): 5 s on 16 vCPUs (AMD EPYC).", "relaxations with the learned potential PET-MAD, which propose the guest's sites, 3 runs (108 to 136 atoms): 120 to 244 s each on 16 vCPUs (AMD EPYC, Intel Xeon).", "r²SCAN+rVV10 relaxation, 20 runs (108 to 137 atoms): 76 to 4,380 s each on 8 vCPUs (AMD EPYC, Intel Xeon).", "r²SCAN+rVV10 single point, with a search for lower electronic states, in the DFT code, 12 runs (108 to 137 atoms): 357 to 3,702 s each on 16 vCPUs (AMD EPYC, Intel Xeon).", "rev-vdW-DF2 stresses of the perfect crystal, for its lattice, in the DFT code (1 atoms): 6 s on 16 vCPUs (AMD EPYC).", "rev-vdW-DF2 single point, with a search for lower electronic states, in the DFT code, 2 runs (108 atoms): 392 to 507 s each on 8 vCPUs (AMD EPYC).", "RPBE+D4 stresses of the perfect crystal, for its lattice, in the DFT code (1 atoms): 6 s on 16 vCPUs (AMD EPYC).", "RPBE+D4 single point, with a search for lower electronic states, in the DFT code, 2 runs (108 atoms): 451 to 452 s each on 8 vCPUs (AMD EPYC).", "rev-vdW-DF2 single point, with a search for lower electronic states, in the DFT code, 2 runs (136 atoms): 227 to 584 s each on 16 vCPUs (AMD EPYC, Intel Xeon).", "RPBE+D4 single point, with a search for lower electronic states, in the DFT code, 2 runs (136 atoms): 257 to 413 s each on 16 vCPUs (AMD EPYC, Intel Xeon).", "r²SCAN+rVV10 relaxation (137 atoms): 2,132 s on 16 vCPUs (Intel Xeon).", "r²SCAN+rVV10 single point, with a search for lower electronic states, in the DFT code (137 atoms): 1,697 s on 32 vCPUs (Intel Xeon).", "rev-vdW-DF2 single point, with a search for lower electronic states, in the DFT code, 2 runs (136 to 137 atoms): 29 to 40 s each on one H100.", "rev-vdW-DF2 single point, with a search for lower electronic states, in the DFT code (136 atoms): 24 s on one H200.", "RPBE+D4 single point, with a search for lower electronic states, in the DFT code, 2 runs (136 to 137 atoms): 26 to 30 s each on one H100.", "RPBE+D4 single point, with a search for lower electronic states, in the DFT code (136 atoms): 29 s on one H200."]}